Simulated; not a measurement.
{"film": "amorphous In–Ga–Zn oxide (In:Ga:Zn = 3:2:1)", "defect": "one H in an oxygen vacancy", "series": "Single H atoms in oxygen vacancies in amorphous In–Ga–Zn oxide (In:Ga:Zn = 3:2:1), from site to site", "method": "Plane-wave PAW DFT in our DFT code, at the one k-point (¼, ¼, ¼) and at the film's own fixed lattice. r²SCAN found the structures, with the middle of a smooth cutoff at 330 eV in the searches and then at 540 eV. HSE06, DD-PBE0 and HISS are single points at those structures, at 510 eV. DD-PBE0 has 1/ε∞ = 0.267 of exact exchange, by the film's calculated ε∞, and HISS is a double range-separated hybrid. An even number of electrons was relaxed without spin, and then tested for a lower magnetic state in r²SCAN, but in the hybrids only at saddles with a narrow gap. \"HSE06, relaxed\" is no single point, but has each structure converged again in HSE06. At each charge DFT relaxed starting structures about the site, and for a full shell that stayed there a learned potential proposed more. The lowest form at the site was taken, which needn't be the lowest in the cell. Where hops were searched, it then settled, step by step, into any lower minimum that it reaches with its electrons kept, either over less than 0.2 eV or, if that minimum is no hop away, by a way no higher than its lowest hop. Values are for the settled form unless they say otherwise. Only forms with the H on metal were searched, and a hydroxyl beside trapped electrons may lie lower. Further electrons count as the defect's if a metal within 4.2 Å of the H has a good share of them, so their trap may be a new bond beside it. Some starts at −1 moved metals or an O by 1 to 3 Å to make room for one, and how fast such a form arises is unknown. The learned potential followed up only the first round of those starts, and only where that gave a new or lower form. A formation energy has the Fermi level at the conduction edge, counts O from ½O₂ and H from ½H₂ at rest, and has Kumagai and Oba's correction for a charge's images. A level (q/q′) is the Fermi level at which those charges tie. Levels are counted from the same method's conduction edge in the perfect cell, with its atoms at rest, so a negative one is in the gap and a positive one in the band. That edge is at Γ, from a 2×2×2 mesh. Electrons that spread over more than a quarter of the atoms are the band's, and give no value. Atoms' shares and charges, lengths and harmonic wavenumbers are r²SCAN's. A free energy adds the ideal gas and three modes for each atom that comes or goes, and no other change in the film's vibrations or edges. To see whether the glass itself had relaxed, each full shell's form was undone, with any missing O put back in the best of up to 25 holes. A form one hop away wasn't, and may include such a gain. It's the end of one of the lowest few hops, and others may end lower. In, Ga and Zn count as bonded to O within 2.65, 2.35 and 2.5 Å, and to H within 2.45, 2.2 and 2.25. A bond to O is broken or made if it passes that by 0.15 Å on both sides. Coordinates are in Å from the O, the vacant site, the H or the middle of two H.", "film's_making": "The film is modelled by 8 cubic, periodic and stoichiometric cells of 174 atoms, with no surface and no hydrogen of their own. A learned potential cooled each from a melt, at 10 K/ps from 1,900 to 700 K, at no pressure. r²SCAN relaxed the cells to zero pressure, though a cube keeps a shear stress of about 1 GPa, and aged them: it put a vacancy (neutral, and +2) or a proton at each O, or a hydride beside each metal atom, relaxed, undid that and relaxed again, and kept any form that was over 0.04 eV lower with no O–O or metal–metal bond. A wider search can still find lower ones. A sputtered or ALD film isn't made so, and its structure may differ.", "known_errors": "At 34 sites r²SCAN's search was repeated with twice the effort and another seed. Of their 60 forms, 49 kept their energy within 0.05 eV. Seven came out lower, by up to 0.4 eV (about 30% of r²SCAN's gap), and four higher, by up to 0.75. Forms in five compositions were relaxed again in cells eight times as large, in r²SCAN at the lower cutoff and with no new search. Some bare vacancies then gave their electrons to the band, and fell by 0.4 to 1.5 eV (30% of r²SCAN's gap or more), so the small cell can hold forms that a film wouldn't. They were all three neutral ones whose filled level lay within 0.3 eV of the conduction edge, three of 13 from there to 0.7, and seven of nine at +1 within 0.6, but none of 13 deeper forms. With electrons kept at the defect, 39 levels moved by 0.05 eV (root mean square; 4% of that gap), and 81 formation energies by 0.06, but 20 others, in which more than five atoms move over 0.5 Å, by 0.18 (15%). At the same structures, 16 r²SCAN levels differed in VASP by 0.04 eV, and 40 formation energies by 0.07 (root mean squares; 3 and 5% of the gap). From each method's conduction edge, 29 levels lay on average 0.57 eV higher in r²SCAN than in the RPA with G₀W₀'s edge, and 0.40 higher in HSE06 (19 and 14% of G₀W₀'s gap). DD-PBE0's and HISS's differed from the RPA's by 2 and 5% of it (root mean squares), though their gaps are 17% wider. Those tests were made before starts that rearrange the film were added at −1. With about twice the starts, that form's energy then stayed within 0.05 eV at 11 of 16 sites, fell at two, by up to 0.7 eV (about half of r²SCAN's gap), and rose at three, by up to 0.5. In cells eight times as large, 20 forms with two electrons trapped beside one H were relaxed again too. Five of the nine whose filled level lay over r²SCAN's conduction edge or within 0.3 eV of it gave them to the band, but none of 11 deeper ones. With their electrons kept, their levels moved by 0.05 eV (root mean square; 3% of r²SCAN's gap). ", "lab_check": "We found no measured thermodynamic level or formation energy of this defect in an amorphous film, so those and their trends with composition are unchecked. In crystalline ZnO, r²SCAN makes H on an O site a shallow donor, as is observed. Five of hydrogen's harmonic wavenumbers in crystalline ZnO and In₂O₃ were 5.3% from measured ones in r²SCAN (root mean square, with the stretches' anharmonicity taken out), which just misses our bar of 5%. This defect's two were 8% low and 5% high. HSE06's gap of amorphous InGaZnO₄ is 21% under measured ones, and DD-PBE0's and HISS's are 8 to 9% over.", "cell": {"atoms": "In36 Ga24 Zn12 O102", "side_Å": 13.08, "film's_density_g/cm³": 6.15}, "site": "cell 2, site 109 (In3Ga), an O that was chosen at random, apart from its cell's others", "that_O_in_the_perfect_film": {"its_metals_(and_how_many_O_each_has)": "Ga at 2.00 Å (6 O), In at 2.15 Å (6 O), In at 2.17 Å (5 O), In at 2.23 Å (6 O)", "Bader_charge_e": -1.3, "electron's_potential_energy_over_the_mean_at_O_eV": 0.14, "atoms_within_3.5_Å_xyz": "O 0.00 0.00 0.00; Ga 1.06 1.56 -0.67; In -1.77 1.05 0.61; In 1.69 -1.09 0.82; In -0.72 -0.65 -2.01; O 2.63 0.33 -0.57; O 0.23 1.25 -2.39; O -0.55 2.70 -0.10; O 1.56 2.01 1.27; O -2.53 0.51 -1.48; O -1.13 -2.56 -1.16; O 0.40 -2.33 1.92; O 1.05 -1.61 -2.60; O -3.19 -0.51 0.88; O -1.32 1.88 2.51"}, "cell's_gap_eV": {"r²SCAN": 1.1, "HSE06": 2.18, "DD-PBE0": 3.04, "HISS": 3.07, "HSE06, relaxed": 2.29}, "calculated_static_permittivity_in_the_correction": 14.0, "charges": [{"charge": "+1", "starting_structures": "28", "hydrogen_is": "H on metal", "hydrogen": [{"nearest_O_Å": 2.728, "its_metals": "In at 1.86 Å (5 O), In at 2.27 Å (5 O)", "Bader_charge_e": -0.48}], "from_the_chosen_site_Å": 0.39, "film's_change": {"furthest_move": "O by 0.44 Å", "bonds_broken": "1 In–O", "bonds_made": "1 In–O"}, "atoms_within_3.5_Å_xyz": "H 0.00 0.00 0.00; In -1.43 1.08 0.51; In -0.41 -0.64 -2.14; Ga 1.49 1.64 -0.75; O -0.15 2.71 -0.22; O 2.65 0.11 -0.63; O 0.61 1.21 -2.40; O -2.19 0.54 -1.61; In 2.34 -1.24 0.92; O -0.73 -2.48 -1.15; O 1.78 1.86 1.23; O 0.74 -2.15 1.82; O -2.88 -0.46 0.79; O -1.00 1.93 2.43; O 1.32 -1.64 -2.79", "H's_wavenumbers_cm⁻¹": [1344, 764, 720], "formation_energy_eV": {"r²SCAN": 3.09, "HSE06": 3.0, "DD-PBE0": 3.38, "HISS": 3.56, "HSE06, relaxed": 3.04}, "of_which_the_images'_correction_in_r²SCAN_eV": 0.07, "to_add_for_a_free_energy_eV": {"note": "Those two gases can't be in equilibrium together. In H₂, water sets a far lower potential for O, which wasn't calculated."}}, {"charge": "0", "starting_structures": "3, of which 3 gave electrons to the conduction band", "no_form": "r²SCAN found none here, and the hybrids weren't tried."}, {"charge": "−1", "starting_structures": "74, of which 58 gave electrons to the conduction band and 5 trapped their charge elsewhere in the film", "hydrogen_is": "H on metal", "hydrogen": [{"nearest_O_Å": 2.592, "its_metals": "In at 1.94 Å (5 O), Ga at 2.05 Å (5 O), In at 2.29 Å (5 O)", "Bader_charge_e": -0.51}], "trapped_electrons": {"of_the_highest_filled_level": "In with 5 O has 21% (and gains 0.54 e), Ga with 4 O has 13% (and gains 0.34 e)", "closest_of_those_metals": "In–Ga at 2.82 Å, against 4.01 in the perfect film"}, "from_the_chosen_site_Å": 0.32, "film's_change": {"furthest_move": "In by 1.37 Å", "move_over_0.5_Å": "2 In, 1 Zn, 3 O and 1 Ga", "bonds_broken": "3 In–O, 1 Ga–O and 3 Zn–O", "bonds_made": "3 In–O, 1 Ga–O and 3 Zn–O"}, "atoms_within_3.5_Å_xyz": "H 0.00 0.00 0.00; In -1.59 0.97 0.55; Ga 1.28 1.46 -0.66; In -0.56 -0.83 -2.06; O 0.40 1.04 -2.34; O -0.30 2.59 -0.14; O 2.68 0.20 -0.53; O -2.37 0.27 -1.47; O 0.86 -2.24 1.68; O 1.75 2.00 1.25; O -0.71 -2.70 -1.05; O -2.83 -0.67 0.92; In 2.70 -1.40 0.83; O -1.10 1.73 2.50", "H's_wavenumbers_cm⁻¹": [1200, 860, 765], "trapped_electrons'_Kohn–Sham_level_eV": {"r²SCAN": 0.27, "HSE06": -0.08, "DD-PBE0": -0.79, "HISS": -0.39, "HSE06, relaxed": -0.38}, "formation_energy_eV": {"r²SCAN": 4.57, "HSE06": 4.34, "DD-PBE0": 4.06, "HISS": 4.62, "HSE06, relaxed": 4.29}, "of_which_the_images'_correction_in_r²SCAN_eV": 0.12, "to_add_for_a_free_energy_eV": {"note": "Those two gases can't be in equilibrium together. In H₂, water sets a far lower potential for O, which wasn't calculated."}}], "level_(+1/−1)_from_the_conduction_edge_eV": {"r²SCAN": 0.74, "HSE06": 0.67, "DD-PBE0": 0.34, "HISS": 0.53, "HSE06, relaxed": 0.62}, "stable_charge_at_the_conduction_edge,_before_any_hop": {"r²SCAN": "+1", "HSE06": "+1", "DD-PBE0": "+1", "HISS": "+1", "HSE06, relaxed": "+1"}, "those_methods_agree_on_it": true, "formation_energy_of_this_site's_vacancy_with_no_H,_before_any_settling_elsewhere,_by_charge_eV": {"+2": {"r²SCAN": 2.66, "HSE06": 2.96, "DD-PBE0": 3.74, "HISS": 4.15, "HSE06, relaxed": 3.05}, "0": {"r²SCAN": 3.85, "HSE06": 3.61, "DD-PBE0": 3.68, "HISS": 4.2, "HSE06, relaxed": 3.62}}, "energy_of_filling_it_from_H₂,_for_each_H,_with_electrons_at_the_conduction_edge_eV": {"from charge 0 to +1": {"r²SCAN": -0.76, "HSE06": -0.61, "DD-PBE0": -0.31, "HISS": -0.65, "HSE06, relaxed": -0.58}, "from charge +2 to +1": {"r²SCAN": 0.42, "HSE06": 0.04, "DD-PBE0": -0.37, "HISS": -0.59, "HSE06, relaxed": -0.01}}, "notes": ["At charge −1, in r²SCAN and HSE06, the highest filled level lies over the conduction edge or within 0.3 eV of it, so in a larger cell the band may take its electrons.", "At charge −1, a start whose charge was trapped further off, and so doesn't count as this defect's, lay 0.3 eV lower in the search.", "At charge −1, the film doesn't go back once the defect is undone, but in r²SCAN stays 0.06 eV over where it began."], "note_on_the_runs": "A run of rough relaxations has up to four, with the time of all and the steps of the longest.", "run_times": ["rough r²SCAN relaxations of a search, in our DFT code, 14 runs (174 atoms): 46 to 455 s each on 8 vCPUs (AMD EPYC, Intel Xeon).", "relaxations with a learned potential, and not DFT, 2 runs (174 atoms): 8 s each on one shared H100.", "rough r²SCAN relaxations of a search, in our DFT code, 26 runs (174 atoms): 241 to 2,902 s each on 4 vCPUs (AMD EPYC, Intel Xeon).", "r²SCAN relaxation and single point, in our DFT code, 4 runs (174 atoms): 163 to 579 s each on 8 vCPUs (AMD EPYC, Intel Xeon).", "single points in HSE06, DD-PBE0, HISS, with the search for lower states, in our DFT code, 2 runs (174 atoms): 38 to 42 s each on one H200.", "HSE06 relaxation and single point, in our DFT code, 2 runs (174 atoms): 20 to 26 s each on one H200.", "r²SCAN force constants by finite differences, in our DFT code, 3 runs (174 atoms): 173 to 381 s each on 8 vCPUs (AMD EPYC, Intel Xeon).", "single points in HSE06, DD-PBE0, HISS, with the search for lower states, in our DFT code (174 atoms): 44 s on one H100.", "HSE06 relaxation and single point, in our DFT code (174 atoms): 25 s on one H100.", "the molecule O₂ in each method, in our DFT code (2 atoms): 291 s on 8 vCPUs (AMD EPYC).", "the molecule H₂ in each method, in our DFT code (2 atoms): 179 s on 8 vCPUs (AMD EPYC).", "single points in r²SCAN, HSE06, DD-PBE0, HISS, with the search for lower states, in our DFT code (174 atoms): 122 s on one H200.", "single points in HSE06, with the search for lower states, in our DFT code (174 atoms): 36 s on one H200."]}